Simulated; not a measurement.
{"formula": "C20H8Br2O2", "space_group": "P2_1/c", "property": "refractive index and optical absorption", "method": {"name": "r²SCAN+rVV10 by independent particles, moved to HSE06's gap, without excitons, local fields, phonons or spin–orbit coupling", "program": "dft", "known_error": "In our tests on three crystals of molecules or rare-gas atoms the refractive index was 6 to 9% too high, partly because their relaxed cells are denser than the measured ones."}, "notes": ["Local fields, which are strong in a molecule or a molecular ion, would lower the index most along its bonds, and can halve the birefringence, though they hardly changed a carbonate's.", "The onsets rest on HSE06's gap, which is too narrow in such crystals, and leave out excitons, which lower a real edge and so take back much of that error, or reverse it. In our two tests, that gap lay 0.3 and 0.4 eV above the measured edge of absorption."], "caution": "Some of these results are doubtful; see the notes after them.", "values": {"refractive_index_at_long_wavelengths": 2.08, "electronic_permittivity": 4.31, "refractive_index_at_589_nm": 2.17, "refractive_index_at_589_nm_by_polarisation": {"at 28° from a": 1.6, "at 21° from c": 2.23, "along b": 2.58}, "birefringence_at_long_wavelengths": 0.803, "birefringence_at_589_nm": 0.972, "abbe_number": null, "onset_of_direct_absorption_at_1_per_μm_eV": 1.85, "onset_above_band_gap_eV": 0.02, "onset_of_direct_absorption_at_10_per_μm_eV": 3.33, "direct_absorption_at_589_nm_per_μm": 1.4, "efficiency_of_an_ideal_solar_cell_0.5_μm_thick_by_direct_absorption_percent": 18.3}, "structure": {"cell": {"a": 3.793, "b": 13.48, "c": 13.886, "beta": 96.49}, "sites": [["C", "4e", 0.0537, 0.093, 0.4665], ["C", "4e", 0.0547, 0.7487, 0.4692], ["C", "4e", 0.0877, 0.2016, 0.4479], ["C", "4e", 0.0816, 0.5804, 0.9439], ["C", "4e", 0.0979, 0.6487, 0.4529], ["C", "4e", 0.1371, 0.0143, 0.4088], ["C", "4e", 0.1472, 0.6787, 0.9039], ["C", "4e", 0.2374, 0.6223, 0.3679], ["C", "4e", 0.2777, 0.7068, 0.8188], ["C", "4e", 0.3239, 0.6922, 0.301], ["H", "4e", 0.0281, 0.5939, 0.5045], ["H", "4e", 0.2417, 0.0268, 0.3402], ["H", "4e", 0.3459, 0.6528, 0.7662], ["H", "4e", 0.434, 0.6698, 0.2357], ["O", "4e", 0.2136, 0.2399, 0.3802], ["Br", "4e", 0.3167, 0.0144, 0.8451]], "relaxed_in": "r²SCAN+rVV10", "starting_structure": "a measured one from the Crystallography Open Database"}, "ground_state": {"method": "r²SCAN+rVV10", "program": "dft", "energy_above_hull_meV_per_atom": 255, "magnetic_order": "none"}, "notes_on_the_results": {"notes": ["Every transition is moved up by 0.64 eV, which makes the least direct gap 1.83 eV, as in HSE06. That is also its band gap.", "The transition across r²SCAN+rVV10's least direct gap, at Γ, is weak: its Kane energy 2|p|²/m is 0.12 eV, as a mean over polarisations. That is summed over the 2 transitions within about 0.03 eV of the lowest. The first transition at that point whose mean Kane energy is 1 eV or more lies 1.58 eV higher.", "Some polarisation reaches 1 per μm at 1.84 eV, and at 2.97 eV all of them do, a spread of 1.13 eV. The first polarisation lies at 34° from c and the last at 31° from a, 18° apart. In between, the strongest absorption falls back to 0.81 per μm, at 2.78 eV.", "Up to 9 eV, the mean ε₂, smoothed by 0.1 eV, has 5 peaks, of which the lowest in energy and the most prominent are 0.47 at 2.0 eV, 8.2 at 3.6 eV, 2.9 at 5.0 eV and 2.8 at 6.3 eV.", "Light of 589 nm lies above the direct gap, so the index there is the real part of a complex one, which we haven't tested and which can change fast with the wavelength. The mean index rises by 0.0279 from 656 to 486 nm, for an Abbe number of 42.1, which doesn't count, since the crystal absorbs at or near those wavelengths.", "Sunlight (AM1.5G) offers 18.8 mA/cm² above the band gap of 1.83 eV, of which a film 500 nm thick on a mirror, with no reflection at its front, absorbs 13.1. With only the radiative loss of a perfect absorber with that gap, a film's efficiency would be 18.3%.", "The remaining notes are on the crystal's structure and ground state.", "Its volume ends 5% smaller than in the measured structure from which it began. The calculation leaves out thermal and zero-point expansion.", "In our tests on crystals of molecules, so narrow a gap in r²SCAN+rVV10 was typically 25 to 40% narrower than HSE06's, which may itself be too narrow."]}, "run_times": {"this_property": ["HSE06 single point with band energies (64 atoms, 12 k-points, bands at 4 k-points): 41 s on 32 vCPUs (Intel Xeon).", "r²SCAN+rVV10 single point with independent-particle optics (64 atoms, 28 k-points, 14-point k-mesh for the optics, 278 bands, k·p interpolation between the k-points): 98 s on 16 vCPUs (Intel Xeon).", "r²SCAN+rVV10 single point with independent-particle optics (64 atoms, 28 k-points, 1 k-point for the optics, 78 empty bands): 39 s on 16 vCPUs (Intel Xeon).", "Together these used 58 vCPU-minutes."]}}